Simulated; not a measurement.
{"formula": "KGeO(PO4)", "space_group": "Pna2_1", "property": "point defect", "of": {"defect": "V on Ge's site", "site": ["Ge", "4a", 0.1294, 0.498, 0.5641]}, "method": {"name": "HSE06 supercell at one k-point, with the atoms held where r²SCAN left them after a search in PBEsol, and corrected for its size", "program": "VASP 6.6.1, with our DFT code for the band gap and the permittivities, and pydefect 0.10.1 for the correction", "known_error": "Twelve levels of V to Ni in five semiconductors, none an oxide or halide, lay 0.2 eV too near the valence band on average and up to 0.75."}, "notes": ["VASP then ran HSE06 on four of the defect's structures and on the perfect cell, with the atoms held. Those are the states that were stable in r²SCAN or might become so, with any other spin that lay lowest in PBEsol but that neither of the two could hold, and the hybrid hasn't tested any other charge. The valence-band top is the perfect cell's highest level, moved by r²SCAN's step from its k-point to the true top, and the gap of 5.6 eV is HSE06's by our DFT code.", "Where V has a partly filled d or f shell, its levels are less sure, since its structures and spins come from semilocal functionals, and a hybrid too can misplace such a shell.", "Only the nearest neighbours are listed, so longer bonds may be left out.", "The remaining notes are on the crystal's structure and ground state.", "The gap in r²SCAN is typically 20 to 30% too narrow, by our tests."], "caution": "Some of these results are doubtful; see the notes after them.", "structure": {"cell": {"a": 12.619, "b": 6.305, "c": 10.069}, "sites": [["K", "4a", 0.1087, 0.1889, 0], ["K", "4a", 0.1192, 0.779, 0.253], ["Ge", "4a", 0.1294, 0.498, 0.5641], ["Ge", "4a", 0.2489, 0.754, 0.8131], ["P", "4a", 0.0024, 0.6668, 0.8144], ["P", "4a", 0.1799, 0.0037, 0.5623], ["O", "4a", 0.0141, 0.4831, 0.4336], ["O", "4a", 0.0172, 0.5262, 0.6899], ["O", "4a", 0.0986, 0.812, 0.837], ["O", "4a", 0.0957, 0.1933, 0.2912], ["O", "4a", 0.1098, 0.1961, 0.5934], ["O", "4a", 0.109, 0.8115, 0.5323], ["O", "4a", 0.2235, 0.4668, 0.4302], ["O", "4a", 0.2298, 0.5465, 0.6881], ["O", "4a", 0.243, 0.46, 0.1773], ["O", "4a", 0.2456, 0.5413, 0.9432]], "relaxed_in": "r²SCAN", "starting_structure": "a measured one from the Crystallography Open Database"}, "values": {"host_band_gap_eV": 5.64, "stable_charges": [1, 0, -1], "transition_levels": [{"charges": "+1/0", "above_valence_band_eV": 1.74, "below_conduction_band_eV": 3.9}, {"charges": "0/-1", "above_valence_band_eV": 3.46, "below_conduction_band_eV": 2.18}]}, "ground_state": {"method": "r²SCAN", "program": "our DFT code", "energy_above_hull_meV_per_atom": 0, "magnetic_order": "none"}, "notes_on_the_results": {"notes": ["Charges from +1 to −3 were calculated, in a supercell of 128 atoms whose images lie 11.9 Å apart. There, at one mean-value k-point, away from Γ, VASP relaxed 28 defect structures with PBEsol, and then, with r²SCAN, the best at each charge that the defect held. A relaxation stops, often at its first step in the second functional, once it is predicted to gain under 4 meV more in the first or 8 meV in the second, and that gain is counted. One that runs out of steps may have up to 50 meV left. The size correction (after Kumagai and Oba) uses a static permittivity of 7.8 to 8.9 by axis. Of two sites it is on the one that is lowest at a charge of +1, by 0.35 eV in PBEsol. Its other charges were started only there, and on another site its levels may differ.", "As the Fermi level rises through the gap, the defect's charge goes from +1 to 0, then −1. (+1/0) lies 1.74 eV above the valence-band top and 3.90 eV below the conduction-band bottom. (0/−1) lies 3.46 eV above the valence-band top and 2.18 eV below the conduction-band bottom.", "Counting from the valence-band top, the study from r²SCAN's energies, in the same gap, has (+1/0) at 2.34 eV; (0/−1) at 3.87 eV.", "At a charge of +1, it has 6 O at 1.72 to 2.02 Å, where Ge had 6 O at 1.80 to 2.02 Å. At a charge of 0, with one unpaired electron and 94% of the atoms' spin on one V, it has 6 O at 1.77 to 2.06 Å, where Ge had 6 O at 1.80 to 2.02 Å. At a charge of −1, with two unpaired electrons and 97% of the atoms' spin on one V, it has 6 O at 1.89 to 2.09 Å, where Ge had 6 O at 1.80 to 2.02 Å.", "In HSE06 some of the charge is in a band at a charge of −3, so that state is left out.", "At a charge of +1, HSE06 leaves a force of 1.0 eV/Å, net of any in the perfect cell, on an atom, so that state might gain up to some tenths of an eV by relaxing.", "HSE06 often makes so wide a gap too narrow, by a few tenths of an eV or, in the widest, by over 2 eV, so levels may lie further from one edge or both than is given, and one just inside the true gap may be missed."]}, "run_times": {"this_property": ["Our DFT code, r²SCAN single point (64 atoms, 12 k-points): 59 s on 4 vCPUs (Intel Xeon).", "Our DFT code, HSE06 single point (64 atoms, 12 k-points): 2.4 min on 32 vCPUs (AMD EPYC).", "Our DFT code, r²SCAN single point with band energies (64 atoms, 45 k-points, bands at 4 k-points): 45 s on 16 vCPUs (Intel Xeon).", "Our DFT code, r²SCAN DFPT Γ-point phonons, permittivity and Born charges with their ground state (64 atoms, 12 k-points, further k-points of its own for the field's response): 5.9 min on 16 vCPUs (Intel Xeon).", "pydefect, finite-size charge corrections, 33 runs: 2 to 4 s each on 4 vCPUs, summing to 77 s.", "Its runs, timed or not, include those on the perfect crystal, and the semilocal search for the defect's structures."]}}